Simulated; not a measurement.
{"property": "formation energy and charge levels of a defect in a 2D semiconductor or insulator", "host": "monolayer WSe₂ (2H)", "formula": "WSe2", "defect": "C on a site of Se beside a vacancy on a site of Se in the same plane of atoms", "symbol": "C_Se–v_Se", "series": ["Atoms on a site of Se, beside a vacancy on a site of Se in the same plane of atoms, in monolayer WSe₂, with what is put in changing", "Monolayers with C on the site of an anion beside a vacancy on the site of an anion in the same plane of atoms, with the host changing"], "method": "Plane-wave PAW DFT in our DFT code, on a free-standing monolayer that repeats only in its plane, with no symmetry and no vibrations. r²SCAN+rVV10 made 69 rough relaxations in a cell of 48 sites at one k-point, from different sites, remade bonds, random moves and net spins, and from the lowest neutral shapes among 120 relaxations in the learned potential PET-MAD and in another. r²SCAN+rVV10 relaxed the lowest few at each charge in the main cell of 108 sites at Γ, and HSE06, which has no dispersion here, relaxed the lowest few of those, and each charge's shape at the next. r²SCAN+rVV10 also tried HSE06's lowest. rev-vdW-DF2 relaxed only r²SCAN+rVV10's lowest, or failing that HSE06's. Each of these three functionals has its own lattice, which is held. Forces were brought under 0.025 eV/Å. The charges from −2 to +2 were tried. The screened hybrid is a single point on HSE06's structure. It is r²SCAN with a share of exact exchange that follows the sheet's calculated screening, from 6% at short range to 100% at long range. Spin–orbit coupling is only in the values that name it, which are single points with any moment along the normal. Each listed charge's lowest state in the main cell was tested by our DFT code's search for lower electronic states. A charged cell is corrected to a lone defect by our own form of the dielectric-slab correction (after Komsa and others, Phys. Rev. X 4, 031044), with r²SCAN+rVV10's static polarisabilities and the far atoms' potentials.", "lab_check_and_known_error": "This kind missed its lab check for levels, sites and ionisation energies, and passed it for the type of doping. The levels were measured by tunnelling in Mo and W dichalcogenides on substrates, while these sheets are free, and are themselves uncertain by 0.1 to 0.35 eV. With spin–orbit shifts added, HSE06's one-electron levels missed 21 measured depths by 0.30 eV on average (14% of the gap, against a mark of 10%), mostly by being shallower, and ordered 87% of clearly different pairs rightly. Its charge transition levels missed 12 by 0.29 eV (15%), the screened hybrid's by 0.27 (14%), and both ordered only 55% rightly. HSE06 had the measured type of doping in 24 of 26 cases, and the site, shape or spin in 10 of 14, some of them measured on thicker crystals, and two hosts' ionisation energies missed by 3% on average. Before doubtful measurements were set aside those were 25 of 29, 10 of 15 and, for three hosts, 6%. No formation energy was checked against a measurement. In r²SCAN+rVV10, and mostly in Mo and W dichalcogenides, a cell about twice as large moved formation energies and levels by 0.02 eV on average (under 1% of the mean energy or gap), though a shallow carrier's can move by 0.2. In that functional VASP repeated 49 formation energies to 0.02 eV on average (0.7% of their mean size), and 99 levels to under 0.01 eV (0.3% of the gap). In 59 cases from across this kind, a search with three times the starts found an HSE06 state that was over 0.1 eV lower (4% of a typical gap) at 10 of 195 charges, by up to 0.85 eV, though at none in a Mo or W dichalcogenide.", "definitions": "A defect counts as named while its guests stay near their sites and no other atom leaves its own by most of a bond. Other defects of the same atoms, such as swaps, weren't searched in full. Charge transition levels are thermodynamic, between the lowest shapes and spins found at each charge, and include the weakly screened energy of charging a sheet in vacuum. Of the band gaps, only the screened hybrid's and G₀W₀'s have that energy too, so a level just beyond another method's edge (a negative depth) can be inside a free sheet's gap. The screened hybrid's depths can be a few tenths of an eV too large, as its gap is mostly wider than G₀W₀'s and lacks spin–orbit coupling. A substrate or a dielectric would narrow the gap, and make donors and acceptors shallower. A carrier spreads over the cell if its mean weight on the outer half of the atoms is over 60% of that on all. A charge that is only such a carrier isn't counted, and a method that doesn't hold a charge has no value for its levels. A defect that is positive at mid-gap acts as a donor, and one that is negative as an acceptor, while a neutral one may still be a deep trap. There two charges are given where a level lies within 0.1 eV, and a neutral defect's spread carrier counts as given up. The screening length is 2π times the in-plane polarisability. One-electron levels are Kohn–Sham eigenvalues above that method's valence band, aligned by the far atoms with no charge correction. They're among the ten bands on either side of the last filled one, less those that spread over the cell. Without spin or spin–orbit coupling each holds two electrons. HSE06's solid reservoirs have r²SCAN+rVV10's cells, which are scaled to its own minimum unless they hold layers, chains or molecules. In a limit that is rich in one of the host's elements, the monolayer sets the other's, and no further compound is considered. A method in which the monolayer is unstable against its elements has no such limits. Heights count from the bent sheet, and nearest atoms are in Å from the defect's middle, with z along the normal. Moments are Hirshfeld's. A small v is a vacancy.", "notes": ["In HSE06 the level to the charge +2 lies well inside the valence band, and isn't listed.", "In the screened hybrid the charge +1 is stable over less than 0.15 eV, which is within the method's error."], "host_values": {"lattice_constants_Å": {"HSE06": [3.287], "r²SCAN+rVV10": [3.299], "rev-vdW-DF2": [3.304]}, "bonds_in_HSE06_Å": {"W–Se": [2.52]}, "band_gap_eV": {"HSE06": 2.08, "screened hybrid": 2.58, "r²SCAN+rVV10": 1.7, "rev-vdW-DF2": 1.6, "r²SCAN+rVV10 with spin–orbit coupling": 1.41, "G₀W₀ from r²SCAN, on HSE06's structure": 2.35}, "valence_band_from_the_vacuum_eV": {"HSE06": -5.47, "screened hybrid": -5.77, "r²SCAN+rVV10": -5.34, "rev-vdW-DF2": -5.31, "r²SCAN+rVV10 with spin–orbit coupling": -5.09}, "static_screening_length_in_r²SCAN+rVV10_Å": 44.1, "formation_energy_eV_per_formula_unit": {"HSE06": -1.94, "r²SCAN+rVV10": -1.62, "rev-vdW-DF2": -1.48}}, "formation_energy_when_neutral_eV": {"from graphite and solid Se (P3_121)": {"HSE06": 6.26, "r²SCAN+rVV10": 6.03, "rev-vdW-DF2": 5.61}, "on the two limits": "They are lower bounds, since a guest's own compounds with the host's elements may form first, which can raise them by several eV.", "W-rich, with C from graphite": {"HSE06": 4.32, "r²SCAN+rVV10": 4.41, "rev-vdW-DF2": 4.13}, "Se-rich, with C from graphite": {"HSE06": 6.26, "r²SCAN+rVV10": 6.03, "rev-vdW-DF2": 5.61}}, "energy_to_part_it_into_its_two_neutral_defects_eV": {"HSE06": -0.04, "r²SCAN+rVV10": -0.03, "rev-vdW-DF2": -0.02}, "charge_with_the_Fermi_level_at_mid_gap": {"HSE06": "0", "screened hybrid": "0 or -1", "r²SCAN+rVV10": "0", "rev-vdW-DF2": "0"}, "charges_stable_within_the_gap": {"HSE06": [0, -1], "screened hybrid": [1, 0, -1, -2]}, "charge_transition_levels": [{"transition": "(+1/0)", "from_the_vacuum_eV": {"HSE06": -5.68, "screened hybrid": -5.68, "r²SCAN+rVV10": -5.62}, "above_the_valence_band_eV": {"HSE06": -0.21, "screened hybrid": 0.09, "r²SCAN+rVV10": -0.27}, "below_the_conduction_band_eV": {"HSE06": 2.28, "screened hybrid": 2.49, "r²SCAN+rVV10": 1.97}}, {"transition": "(0/-1)", "from_the_vacuum_eV": {"HSE06": -4.33, "screened hybrid": -4.38, "r²SCAN+rVV10": -4.37, "rev-vdW-DF2": -4.36, "r²SCAN+rVV10 with spin–orbit coupling": -4.35}, "above_the_valence_band_eV": {"HSE06": 1.14, "screened hybrid": 1.39, "r²SCAN+rVV10": 0.97, "rev-vdW-DF2": 0.96, "r²SCAN+rVV10 with spin–orbit coupling": 0.74}, "below_the_conduction_band_eV": {"HSE06": 0.93, "screened hybrid": 1.19, "r²SCAN+rVV10": 0.73, "rev-vdW-DF2": 0.64, "r²SCAN+rVV10 with spin–orbit coupling": 0.67}}, {"transition": "(-1/-2)", "from_the_vacuum_eV": {"HSE06": -3.35, "screened hybrid": -3.37, "r²SCAN+rVV10": -3.4, "rev-vdW-DF2": -3.47, "r²SCAN+rVV10 with spin–orbit coupling": -3.39}, "above_the_valence_band_eV": {"HSE06": 2.13, "screened hybrid": 2.4, "r²SCAN+rVV10": 1.94, "rev-vdW-DF2": 1.84, "r²SCAN+rVV10 with spin–orbit coupling": 1.7}, "below_the_conduction_band_eV": {"HSE06": -0.05, "screened hybrid": 0.18, "r²SCAN+rVV10": -0.24, "rev-vdW-DF2": -0.24, "r²SCAN+rVV10 with spin–orbit coupling": -0.28}}], "agreement_of_the_methods": "HSE06, r²SCAN+rVV10 and rev-vdW-DF2 agree on the sign of the formation energy from the elements, and span 0.65 eV, or 10% of the largest. HSE06, screened hybrid, r²SCAN+rVV10 and rev-vdW-DF2 agree on its charge at mid-gap, though a level lies close to there. From the vacuum, the 3 functionals' (+1/0) levels span 0.06 eV, or 3% of HSE06's gap. From the vacuum, the 4 functionals' (0/-1) levels span 0.05 eV, or 2% of HSE06's gap. From the vacuum, the 4 functionals' (-1/-2) levels span 0.12 eV, or 6% of HSE06's gap.", "states": [{"charge": 1, "method": "HSE06", "net_spin_μB": 1, "structure": "One C lies 0.97 Å inwards and 0.07 Å sideways from a site of Se, with 3 W at 1.99 and 2.05 (×2) Å. A site of Se is empty, and around it W–W is 2.99, 3.05 and 3.09 Å, against 3.29 Å in the perfect sheet. The two sites are 3.29 Å apart, in one plane of atoms. The sheet bends by 0.1 Å across the cell.", "largest_moments_μB": ["W 0.22", "W 0.15", "W 0.14", "W 0.10", "W 0.06"], "Bader_charges_e": ["C -1.08"], "one_electron_levels_in_the_gap_eV": {"HSE06": ["1.11: up, empty, 44% on W, 36% on Se, 19% on C", "1.68: up, empty, 70% on W, 28% on Se", "1.83: up, empty, 63% on W, 30% on Se, 7% on C", "0.33: down, empty, 65% on W, 28% on Se, 7% on C", "1.12: down, empty, 44% on W, 36% on Se, 20% on C", "1.71: down, empty, 70% on W, 29% on Se", "1.93: down, empty, 62% on W, 32% on Se, 6% on C"]}, "charge_correction_eV": 0.72, "nearest_atoms": ["C 0.79 -1.43 0.56", "W 0.86 -3.29 -0.14", "W -0.73 -0.31 -0.24", "W 2.42 -0.45 -0.19", "Se 0.83 -1.41 -1.94", "W 0.72 2.31 -0.22", "W -2.33 2.34 -0.20", "Se 2.28 1.36 1.52", "Se -2.24 -1.29 1.53", "Se -3.92 1.45 1.56", "Se 0.78 4.15 1.53", "Se 4.02 -1.41 1.55", "Se -2.37 4.18 1.54", "Se -0.75 -4.18 1.59", "Se 2.48 -4.21 1.58", "Se -0.82 1.48 -2.00", "W -2.42 -3.29 -0.06", "W 4.15 -3.32 -0.08"]}, {"charge": 0, "method": "HSE06", "net_spin_μB": 0, "structure": "One C lies 0.91 Å inwards and 0.08 Å sideways from a site of Se, with 3 W at 2.03 Å. A site of Se is empty, and around it W–W is 3.04 (×2) and 3.13 Å, against 3.29 Å in the perfect sheet. The two sites are 3.29 Å apart, in one plane of atoms. The sheet bends by 0.2 Å across the cell.", "Bader_charges_e": ["C -1.08"], "one_electron_levels_in_the_gap_eV": {"HSE06": ["1.11: empty, 44% on W, 36% on Se, 20% on C", "1.83: empty, 70% on W, 30% on Se", "1.96: empty, 65% on W, 30% on Se, 5% on C"], "r²SCAN+rVV10 with spin–orbit coupling": ["0.53 (×2): empty", "1.17 (×2): empty", "1.34 (×2): empty"]}, "nearest_atoms": ["C 0.79 -1.40 0.60", "W 2.41 -0.52 -0.21", "W 0.84 -3.28 -0.15", "W -0.73 -0.38 -0.27", "W 0.72 2.28 -0.21", "W -2.33 2.30 -0.19", "Se 0.83 -1.46 -1.98", "Se 2.27 1.31 1.51", "Se -2.24 -1.32 1.52", "Se -3.92 1.41 1.56", "Se 0.78 4.12 1.54", "Se -2.37 4.14 1.55", "Se 4.02 -1.43 1.54", "Se -0.76 -4.20 1.58", "Se 2.46 -4.22 1.56", "Se -0.81 1.44 -1.99", "W -2.42 -3.30 -0.07"]}, {"charge": -1, "method": "HSE06", "net_spin_μB": 1, "structure": "One C lies 0.79 Å inwards and 0.08 Å sideways from a site of Se, with 3 W at 2.01 (×2) and 2.05 Å. A site of Se is empty, and around it W–W is 3.02, 3.06 and 3.21 Å, against 3.29 Å in the perfect sheet. The two sites are 3.28 Å apart, in one plane of atoms. The sheet bends by 0.1 Å across the cell.", "largest_moments_μB": ["C 0.33", "W 0.20", "W 0.07", "Se 0.06"], "Bader_charges_e": ["C -1.14"], "one_electron_levels_in_the_gap_eV": {"HSE06": ["0.56: up, filled, 48% on W, 34% on Se, 18% on C", "1.99 (×2): up, empty, 67% on W, 30% on Se", "1.37: down, empty, 49% on W, 34% on Se, 17% on C", "2.04: down, empty, 69% on W, 30% on Se"], "r²SCAN+rVV10 with spin–orbit coupling": ["0.33: filled", "0.78: empty", "1.29: empty", "1.37: empty"]}, "charge_correction_eV": 0.76, "nearest_atoms": ["C 0.80 -1.39 0.73", "W -0.68 -0.46 -0.27", "W 2.38 -0.54 -0.20", "W 0.84 -3.24 -0.15", "W 0.71 2.27 -0.19", "W -2.31 2.30 -0.17", "Se 0.83 -1.48 -2.02", "Se 2.29 1.30 1.52", "Se -2.26 -1.34 1.51", "Se -3.92 1.40 1.56", "Se 0.78 4.11 1.55", "Se 4.00 -1.43 1.55", "Se -2.37 4.14 1.57", "Se -0.75 -4.20 1.57", "Se 2.44 -4.22 1.56", "Se -0.81 1.40 -1.96", "W -2.42 -3.32 -0.08"]}, {"charge": -2, "method": "HSE06", "net_spin_μB": 0, "structure": "One C lies 0.75 Å inwards and 0.08 Å sideways from a site of Se, with 3 W at 1.96, 2.01 and 2.06 Å. A site of Se is empty, and around it W–W is 2.99, 3.07 and 3.30 Å, against 3.29 Å in the perfect sheet. The two sites are 3.29 Å apart, in one plane of atoms. The sheet bends by 0.1 Å across the cell.", "Bader_charges_e": ["C -1.20"], "one_electron_levels_in_the_gap_eV": {"HSE06": ["0.17: filled, 69% on W, 28% on Se", "0.85: filled, 50% on W, 34% on Se, 16% on C"], "r²SCAN+rVV10 with spin–orbit coupling": ["0.58 (×2): filled"]}, "charge_correction_eV": 3.03, "nearest_atoms": ["C 0.80 -1.39 0.77", "W -0.63 -0.53 -0.26", "W 2.36 -0.56 -0.20", "W 0.83 -3.22 -0.15", "W 0.68 2.25 -0.16", "W -2.31 2.31 -0.16", "Se 0.84 -1.50 -2.06", "Se -2.28 -1.35 1.48", "Se 2.31 1.29 1.52", "Se 0.77 4.10 1.57", "Se -3.93 1.40 1.56", "Se 4.00 -1.43 1.54", "Se -2.37 4.13 1.58", "Se -0.75 -4.20 1.57", "Se 2.43 -4.22 1.56", "Se -0.82 1.36 -1.94", "W -2.42 -3.33 -0.09"]}], "run_times": ["r²SCAN+rVV10 single point in our DFT code (48 atoms): 18 s on 4 vCPUs (AMD EPYC).", "r²SCAN+rVV10 rough relaxations of the search, up to eight in turn, in our DFT code, 14 runs (47 atoms): 34 to 1,950 s each on 4 vCPUs (AMD EPYC, Intel Xeon).", "relaxations with a learned potential, and not DFT (47 atoms): 5 s on one shared H100.", "relaxations with the learned potential PET-MAD, and not DFT (47 atoms): 155 s on 16 vCPUs (AMD EPYC).", "r²SCAN+rVV10 single point in our DFT code, 6 runs (107 to 108 atoms): 36 to 80 s each on 16 vCPUs (AMD EPYC).", "r²SCAN+rVV10 relaxation in our DFT code, 8 runs (107 atoms): 59 to 329 s each on 16 vCPUs (AMD EPYC, Intel Xeon).", "HSE06 single point in our DFT code (108 atoms): 14 s on one H200.", "HSE06 relaxation in our DFT code, 6 runs (107 atoms): 13 to 22 s each on one H200.", "HSE06 relaxation in our DFT code (107 atoms): 22 s on one H100.", "HSE06 search for a lower electronic state in our DFT code (107 atoms): 140 s on one H100.", "screened hybrid single point in our DFT code (108 atoms): 24 s on one H100.", "screened hybrid single point with a search for a lower electronic state in our DFT code (107 atoms): 63 s on one H100.", "rev-vdW-DF2 single point in our DFT code (108 atoms): 27 s on 16 vCPUs (AMD EPYC).", "rev-vdW-DF2 relaxation with a search for a lower electronic state in our DFT code, 5 runs (107 atoms): 55 to 181 s each on 16 vCPUs (AMD EPYC, Intel Xeon).", "HSE06 search for a lower electronic state in our DFT code, 4 runs (107 atoms): 40 to 53 s each on one H200.", "r²SCAN+rVV10 search for a lower electronic state in our DFT code, 4 runs (107 atoms): 212 to 361 s each on 16 vCPUs (AMD EPYC).", "screened hybrid single point with a search for a lower electronic state in our DFT code, 4 runs (107 atoms): 43 to 118 s each on one H200.", "r²SCAN+rVV10 spin–orbit single point in our DFT code (108 atoms): 14 s on one H100.", "r²SCAN+rVV10 spin–orbit single point with a search for a lower electronic state in our DFT code, 4 runs (107 atoms): 19 to 42 s each on one H200."]}